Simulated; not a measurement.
{"formula": "KGaSnSe4", "space_group": "I222", "property": "relaxed structure and ground state", "method": {"name": "PBEsol", "program": "dft", "in_general": "The crystal is relaxed with density functional theory in a plane-wave PAW code, using PBEsol, a GGA functional, with spin. DFT starts from a learned potential's guess (PET-MAD or PET-OMat) where that lies near the starting structure, and from the starting structure too where the guess goes far. A few collinear magnetic orders are tried wherever a moment survives, and the relaxation keeps the starting symmetry unless such an order lowers it. All this is at 0 K, for perfectly ordered crystals, without zero-point energy, spin–orbit coupling, a Hubbard U or long-range dispersion forces.", "caveats": ["The real crystal is tetragonal, of the TlSe type, with Ga and Sn mixed on one site and half its K sites empty. This is an ordered model of it, in I222."]}, "structure": {"cell": {"a": 6.41, "b": 8.157, "c": 8.147}, "sites": [["K", "2a", 0, 0, 0], ["Ga", "2c", 0, 0, 0.5], ["Sn", "2d", 0, 0.5, 0], ["Se", "8k", 0.2365, 0.1677, 0.6624]], "relaxed_in": "PBEsol", "starting_structure": "a guess, made by ordering the partly filled sites of an entry of the Crystallography Open Database", "before_relaxation": {"space_group": "I222", "cell": {"a": 6.403, "b": 8.186, "c": 8.186}, "sites": [["K", "2a", 0, 0, 0], ["Ga", "2c", 0, 0, 0.5], ["Sn", "2d", 0, 0.5, 0], ["Se", "8k", 0.235, 0.1625, 0.6625]]}}, "values": {"volume_Å3_per_atom": 30.42, "density_g_per_cm3": 4.24, "formation_energy_eV_per_atom": -0.673, "band_gap_eV": 1.56, "least_direct_gap_eV": 1.56, "magnetic_order": "none"}, "notes_on_the_results": {"notes": ["Relaxed KGaSnSe₄: space group I222, 7 atoms in the primitive cell, 30.42 Å³ per atom, 4.24 g/cm³", "Neighbours: K has 8 Se (4 at 3.43 and 4 at 3.46 Å). Ga has 4 Se at 2.43 Å [GaSe₄ tetrahedron, angles 103 to 114°]. Sn has 4 Se at 2.54 Å [SnSe₄ tetrahedron, angles 97 to 117°]. Se has 1 Ga at 2.43 Å, 1 Sn at 2.54 Å (Ga–Se–Sn 80°) and 2 K at 3.43 and 3.46 Å. The shortest Ga–Sn distance is 3.20 Å.", "Formation energy: −0.673 eV per atom, from bcc K (space group Im-3m), α-Ga (space group Cmce), white Sn (space group I4_1/amd; PBEsol puts this form 26 meV per atom lower than grey Sn) and trigonal Se (space group P3_121).", "Magnetism: no moments survive from a start with parallel spins.", "Band gap (PBEsol): 1.56 eV, direct, at the zone-boundary point k = (0, 1, 0). Here k is in the reciprocal axes of the conventional cell."]}, "run_times": {"this_calculation": ["The learned potential PET-MAD, first guess at the structure, which DFT may not use (7 atoms): 12 s on 4 vCPUs (AMD EPYC).", "PBEsol single point, 2 runs (7 atoms): 8 s (45 k-points, spin-polarised) and 9 s (192 k-points) on 4 vCPUs (AMD EPYC).", "PBEsol relaxation (7 atoms, 45 k-points, 6 steps): 9 s on 4 vCPUs (AMD EPYC).", "PBEsol single point with band energies, 2 runs (7 atoms, 45 k-points): 6 s (bands at 14 k-points) and 12 s (bands at 51 k-points) on 4 vCPUs (AMD EPYC).", "Together these used 3.7 vCPU-minutes."]}}